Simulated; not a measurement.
{"formula": "OsGa3", "space_group": "P4_2/mnm", "property": "point defect", "of": {"defect": "Os vacancy"}, "method": {"name": "HSE06 supercell at one k-point, with the atoms held where r²SCAN left them after a search in PBEsol, and corrected for its size", "program": "VASP 6.6.1, with our DFT code for the band gap and the permittivities, and pydefect 0.10.1 for the correction"}, "notes": ["Charges from +2 to −4 were calculated, in a supercell of 64 atoms whose images lie 11.4 Å apart. There, at one mean-value k-point, away from Γ, VASP relaxed 17 defect structures with PBEsol, and then, with r²SCAN, the best at each charge that the defect held. A relaxation stops, often at its first step in the second functional, once it is predicted to gain under 4 meV more in the first or 8 meV in the second, and that gain is counted. One that runs out of steps may have up to 50 meV left. The size correction (after Kumagai and Oba) uses a static permittivity of 27 to 31 by axis.", "The remaining notes are on the crystal's structure and ground state.", "In an intermetallic compound, boride, carbide or silicide of a transition metal, the gap in r²SCAN can be too wide as well as too narrow."], "caution": "Some of these results are doubtful; see the notes after them.", "values": {"host_band_gap_eV": 1.15, "stable_charges": null, "transition_levels": [{"charges": "+2/+1", "above_valence_band_eV": null, "below_conduction_band_eV": null}, {"charges": "+1/0", "above_valence_band_eV": null, "below_conduction_band_eV": null}, {"charges": "0/-2", "above_valence_band_eV": null, "below_conduction_band_eV": null}]}, "structure": {"cell": {"a": 6.483, "c": 6.788}, "sites": [["Os", "4f", 0.161, 0.161, 0], ["Ga", "4c", 0, 0.5, 0], ["Ga", "8j", 0.3456, 0.3456, 0.266]], "relaxed_in": "r²SCAN", "starting_structure": "a calculated one from the Materials Project"}, "ground_state": {"method": "r²SCAN", "program": "our DFT code", "energy_above_hull_meV_per_atom": 0, "magnetic_order": "none"}, "notes_on_the_results": {"notes": ["VASP then ran HSE06 on five of the defect's structures and on the perfect cell, with the atoms held. Those are the states that were stable in r²SCAN or might become so, and the hybrid hasn't tested any other charge. The valence-band top is the perfect cell's highest level, moved by r²SCAN's step from its k-point to the true top, and the gap of 1.1 eV is HSE06's by our DFT code. These values leave out spin–orbit coupling, which hardly changes the ground state's gap.", "The study in r²SCAN has these doubts. A separate search, for the crystal's doping limits, found this defect lower, with a formation energy at the valence-band top of 1.89 eV at a charge of +2. So which charges are stable isn't settled, nor is any level or energy that this undercuts. The hybrid ran only on its structures, so a level beside a charge of +2 isn't settled here either.", "As the Fermi level rises through the gap, the defect's charge seems to go from +2 to +1, then 0, then −2. (+2/+1) isn't settled, and came out 0.37 eV above the valence-band top and 0.78 eV below the conduction-band bottom. (+1/0) isn't settled, and came out 0.37 eV above the valence-band top and 0.77 eV below the conduction-band bottom. (0/−2) isn't settled: at a charge of −1, its hole might trap itself in so polar a crystal, and no distortion that would trap it was calculated. Whatever that state's energy, the charges 0 and −2 cross 0.76 eV above the valence-band top and 0.39 eV below the conduction-band bottom. The charge of 0 may not be stable at all, since the state at a charge of −1 may lie lower.", "Counting from the valence-band top, the study from r²SCAN's energies, in the same gap, has (0/−2) unsettled at 0.68 eV.", "At a charge of 0, its 8 nearest Ga (at first 2.43 to 2.59 Å away) move about 0.1 Å inwards, and its nearest Os (at first 2.95 Å away) moves about 0.05 Å inwards. At a charge of +1, with one unpaired electron and 37% of the atoms' spin on one Os and two Ga, its 8 nearest Ga (at first 2.43 to 2.59 Å away) move about 0.05 Å inwards, and its nearest Os (at first 2.95 Å away) moves about 0.1 Å inwards. At a charge of −2, its 8 nearest Ga (at first 2.43 to 2.59 Å away) move by up to 0.3 Å inwards, and its nearest Os (at first 2.95 Å away) moves about 0.05 Å outwards. At a charge of +2, its 8 nearest Ga (at first 2.43 to 2.59 Å away) move about 0.05 Å inwards, and its nearest Os (at first 2.95 Å away) moves about 0.1 Å inwards."], "on_the_method": {"known_error": "This sort of defect wasn't checked systematically, but donors' levels deeper than 0.1 eV were 0.3 eV from measured ones on average, and anion vacancies' 0.5 eV."}}, "run_times": {"this_property": ["Our DFT code, r²SCAN single point (16 atoms, 36 k-points): 8 s on 4 vCPUs (AMD EPYC).", "Our DFT code, HSE06 single point with band energies (16 atoms, 54 k-points, bands at 4 k-points): 3.7 min on 16 vCPUs (Intel Xeon).", "Our DFT code, r²SCAN single point with band energies (16 atoms, 5×5×5 k-mesh, bands at 4 k-points): 21 s on 4 vCPUs (Intel Xeon).", "Our DFT code, r²SCAN DFPT Γ-point phonons, permittivity and Born charges with their ground state (16 atoms, 5×5×5 k-mesh, further k-points of its own for the field's response): 2.9 min on 16 vCPUs (Intel Xeon).", "pydefect, finite-size charge corrections, 24 runs: 1 to 2 s each on 4 vCPUs (AMD EPYC), summing to 46 s.", "Its runs, timed or not, include those on the perfect crystal, and the semilocal search for the defect's structures."]}}